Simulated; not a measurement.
{"formula": "Sc6As3Se2S", "space_group": "C2/m", "property": "plasma frequency and Fermi velocity", "method": {"name": "r²SCAN", "program": "The DFT code and BoltzTraP2 26.3.1", "known_error": "In our tests on 28 metals, its plasma frequencies missed the measured ones by 13% in the median and were mostly too high, most of all in the magnets Fe and FeSn, at 1.7 and 2.6 times the measured."}, "notes": ["The sums over the Fermi surface are at 300 K, without spin–orbit coupling. The plasma frequency is Drude's, unscreened. All electrons are taken to have one mean free path λ, which isn't calculated. Correlations that make electrons heavier are left out."], "caution": "Some of these results are doubtful; see the notes after them.", "values": {"plasma_frequency_eV": 4.26, "rms_fermi_velocity_1e5_m_per_s": 5.87, "resistivity_times_mean_free_path_1e-16_ohm_m2": 16.6, "lowest_plasma_frequency_eV": 3.92, "highest_plasma_frequency_eV": 4.56, "resistivity_times_mean_free_path_along_best_axis_1e-16_ohm_m2": 15.0, "resistivity_times_mean_free_path_along_worst_axis_1e-16_ohm_m2": 18.6}, "structure": {"cell": {"a": 16.755, "b": 3.836, "c": 7.693, "beta": 103.33}, "sites": [["Sc", "4i", 0.163, 0, 0.0919], ["Sc", "4i", 0.1651, 0, 0.5739], ["Sc", "4i", 0.4966, 0, 0.7474], ["As", "2a", 0, 0, 0], ["As", "4i", 0.3321, 0, 0.6653], ["Se", "4i", 0.3337, 0, 0.1663], ["S", "2c", 0, 0, 0.5]], "relaxed_in": "r²SCAN", "starting_structure": "a calculated one from the Alexandria database"}, "ground_state": {"method": "r²SCAN", "program": "dft", "energy_above_hull_meV_per_atom": 13, "magnetic_order": "none"}, "notes_on_the_results": {"notes": ["The plasma frequency is 4.56 eV normal to the bc plane, 4.29 along b and 3.92 along c, with a root mean square of 4.26. On their own k-mesh, these sums have 0.41 states per eV and atom at the Fermi level.", "The resistivity times λ is 15.0 × 10⁻¹⁶ Ω m² at 2° from the normal to the bc plane, 16.6 along b and 18.6 at 2° from c, with a harmonic mean of 16.6.", "A check of the slopes at some points suggests that the interpolation makes the plasma frequency about 4% too low."]}, "run_times": {"this_property": ["r²SCAN single point with band energies, 20 runs (12 atoms, 200 k-points): from 12 s (bands at 86 k-points) to 77 s (bands at 1,976 k-points) on 16 vCPUs, summing to 16 min.", "BoltzTraP2, band interpolation and Boltzmann transport, 4 runs (12 atoms, 5 bands): from 4 s (86 irreducible k-points) to 19 s (1,897 irreducible k-points) on 4 vCPUs (AMD EPYC), summing to 32 s.", "BoltzTraP2, band interpolation and Boltzmann transport, 2 runs (12 atoms, 5 bands): 81 s (5,538 irreducible k-points) and 14 min (15,806 irreducible k-points) on 32 vCPUs.", "Together these used 13 vCPU-hours."]}}